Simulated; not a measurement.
{"formula": "La2ZnTiO6", "space_group": "P2_1/c", "property": "electric field gradients and quadrupole couplings", "method": {"name": "r²SCAN", "program": "dft", "known_error": "In our tests on 74 crystals, 83 quadrupole couplings of various elements lay typically 10% from the measured ones, and within 25% four times in five, though small ones can be far off."}, "notes": ["The gradients are for atoms at rest. Vzz is the tensor's principal value of largest size. A coupling is the size of eQVzz/h, for the isotope's tabulated quadrupole moment Q (Stone, IAEA, INDC(NDS)-0833, 2021). A site's number counts its element's sites in the structure's order.", "The remaining notes are on the crystal's structure and ground state.", "In a wide-gap oxide of Ti, V, Nb, Ta, Mo or W, the gap in r²SCAN is typically 0 to 15% below the measured edge of absorption, by our tests."], "caution": "Some of these results are doubtful; see the notes after them.", "values": {"sites": {"La": {"Vzz_1e21_V_per_m2": -11.2, "asymmetry": 0.38, "Vzz_axis": "at 46° to its shortest bond (to O)", "isotope": "139La", "quadrupole_coupling_size_MHz": 55.8, "highest_NQR_line_MHz": 11.8}, "Zn": {"Vzz_1e21_V_per_m2": 0.41, "asymmetry": 0.37, "isotope": "67Zn", "quadrupole_coupling_size_MHz": 1.2, "highest_NQR_line_MHz": 0.351}, "Ti": {"Vzz_1e21_V_per_m2": -0.63, "asymmetry": 0.85, "isotope": "49Ti", "quadrupole_coupling_size_MHz": 3.78, "highest_NQR_line_MHz": 0.747}, "O1": {"Vzz_1e21_V_per_m2": 2.05, "asymmetry": 0.61, "isotope": "17O", "quadrupole_coupling_size_MHz": 1.27, "highest_NQR_line_MHz": 0.359}, "O2": {"Vzz_1e21_V_per_m2": -1.97, "asymmetry": 0.78, "isotope": "17O", "quadrupole_coupling_size_MHz": 1.22, "highest_NQR_line_MHz": 0.335}, "O3": {"Vzz_1e21_V_per_m2": -2.07, "asymmetry": 0.89, "isotope": "17O", "quadrupole_coupling_size_MHz": 1.28, "highest_NQR_line_MHz": 0.344}}}, "structure": {"cell": {"a": 5.567, "b": 5.631, "c": 9.649, "beta": 125.18}, "sites": [["La", "4e", 0.2571, 0.0391, 0.7492], ["Zn", "2a", 0, 0, 0], ["Ti", "2d", 0.5, 0, 0.5], ["O", "4e", 0.1774, 0.0205, 0.2587], ["O", "4e", 0.2622, 0.7019, 0.042], ["O", "4e", 0.3435, 0.2189, 0.0444]], "relaxed_in": "r²SCAN", "starting_structure": "a measured one from the Crystallography Open Database"}, "ground_state": {"method": "r²SCAN", "program": "dft", "energy_above_hull_meV_per_atom": 0, "magnetic_order": "none"}, "notes_on_the_results": {"notes": ["Where the asymmetry is near 1, Vzz's sign and axis say little."]}, "run_times": {"this_property": ["r²SCAN single point with electric field gradients (20 atoms, 150 k-points): 7 s on 16 vCPUs (AMD EPYC)."]}}